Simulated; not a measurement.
{"formula": "Sc2NiRu", "space_group": "P4/mmm", "property": "relaxed structure and formation energy", "method": {"name": "r²SCAN", "program": "dft", "known_error": "On alloys and other crystals with few anions or none in our tests, it missed measured formation enthalpies by 0.05 eV per atom and volumes by 1.5% on average. Its competing phases and elements may have used any of our builds. Put on one zero, their energies agreed within 0.13 meV per atom in nine of ten, but about one magnetic run in fifty ended in another state."}, "notes": ["A learned potential took the relaxation's first steps, and DFT finished it. No distortion of lower symmetry was looked for, except any that an order of spins or orbitals brings, so the crystal may be unstable against one.", "The hull is built from a list of measured and predicted phases of these elements, in the same method. Most of those were relaxed by a learned potential and then loosely by DFT, which in a few left the potential's cell as it was.", "In our tests the cohesive energies of 22 transition metals missed by 0.4 eV per atom on average, and a compound carries its elements' errors in proportion.", "The states at the Fermi level are averaged over about 0.1 eV.", "The formation energy is relative to hcp Sc (ferromagnetic in r²SCAN, unlike the real metal; the moments lower that metal by about 40 meV per Sc atom), ferromagnetic fcc Ni and hcp Ru."], "structure": {"cell": {"a": 4.445, "c": 3.224}, "sites": [["Sc", "2e", 0, 0.5, 0.5], ["Ni", "1a", 0, 0, 0], ["Ru", "1c", 0.5, 0.5, 0]], "relaxed_in": "r²SCAN", "before_relaxation": {"source": "a calculated one from the Open Quantum Materials Database", "space_group": "P4/mmm", "cell": {"a": 4.466, "c": 3.234}, "sites": [["Sc", "2e", 0, 0.5, 0.5], ["Ni", "1a", 0, 0, 0], ["Ru", "1c", 0.5, 0.5, 0]]}}, "values": {"formation_energy_eV_per_atom": -0.573, "energy_above_hull_meV_per_atom": 11, "cohesive_energy_eV_per_atom": 5.32, "band_gap_eV": 0.0, "states_at_fermi_level_per_eV_per_atom": 0.37, "unenhanced_sommerfeld_coefficient_mJ_per_K2_per_mol_of_atoms": 0.86, "density_g_per_cm3": 6.51, "volume_Å3_per_atom": 15.92, "magnetic_order": "none", "dimensions_of_bonding": 3, "is_polar": false, "nearest_neighbours_Å": {"Sc–Ni": 2.75, "Sc–Ru": 2.75}, "neighbours": {"Sc": "4 Ni at 2.75 Å, 4 Ru at 2.75 Å and 6 Sc (4 at 3.14 and 2 at 3.22 Å)", "Ni": "8 Sc at 2.75 Å, 4 Ru at 3.14 Å and 2 Ni at 3.22 Å", "Ru": "8 Sc at 2.75 Å, 4 Ni at 3.14 Å and 2 Ru at 3.22 Å"}, "lowest_mixture_of_other_formulas": [{"formula": "Sc3Ni2Ru", "space_group": "P4/mmm", "share_of_atoms": 0.5, "formation_energy_eV_per_atom": -0.539, "structure_is_from": "OQMD"}, {"formula": "Sc3NiRu2", "space_group": "P4/mmm", "share_of_atoms": 0.5, "formation_energy_eV_per_atom": -0.587, "structure_is_from": "OQMD"}], "energy_above_that_mixture_meV_per_atom": -10}, "notes_on_the_results": {"notes": ["The crystal lies 11 meV per atom above another structure of this formula, one from OQMD in space group P4/mmm too but with its atoms arranged differently. That structure has a formation energy of −0.584 eV per atom and 15.9 Å³ per atom, and is listed with 4 atoms in its primitive cell. On its own mesh of k-points, that structure's gap is zero in r²SCAN.", "No lower state came from starting with parallel or opposed spins."]}, "run_times": {"relaxation_and_ground_state": ["The learned potential PET-OMat, first guess at the structure, which DFT may not use (4 atoms): 9 s on 4 vCPUs (Intel Xeon).", "r²SCAN single point, 10 runs: from 6 s (4 atoms, 512 k-points, light settings) to 24 s (8 atoms, 252 k-points, spin-polarised, light settings) on 4 vCPUs (Intel Xeon), summing to 2.6 min.", "r²SCAN relaxation (4 atoms, 588 k-points, 4 steps): 13 s on 4 vCPUs (Intel Xeon).", "r²SCAN relaxation (4 atoms, 3,328 k-points, 4 steps): 13 s on 16 vCPUs (Intel Xeon).", "r²SCAN single point with band energies (4 atoms, 686 k-points, bands at 312 k-points): 12 s on 4 vCPUs (Intel Xeon).", "Together these used 16 vCPU-minutes."]}}